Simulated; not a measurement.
{"formula": "Sc2CSe", "space_group": "P6_3/mmc", "property": "electric field gradients and quadrupole couplings", "method": {"name": "r²SCAN", "program": "dft", "known_error": "In our tests on 74 crystals, 83 quadrupole couplings of various elements lay typically 10% from the measured ones, and within 25% four times in five, though small ones can be far off."}, "notes": ["The gradients are for atoms at rest. Vzz is the tensor's principal value of largest size. A coupling is the size of eQVzz/h, for the isotope's tabulated quadrupole moment Q (Stone, IAEA, INDC(NDS)-0833, 2021)."], "caution": "Some of these results are doubtful; see the notes after them.", "structure": {"cell": {"a": 3.509, "c": 12.29}, "sites": [["Sc", "4f", "1/3", "2/3", 0.5982], ["C", "2a", 0, 0, 0], ["Se", "2c", "1/3", "2/3", 0.25]], "relaxed_in": "r²SCAN", "starting_structure": "a calculated one, made by putting other elements into a structure from the Materials Project or the Crystallography Open Database and relaxing it with the learned potential PET-OMat"}, "values": {"sites": {"Sc": {"Vzz_1e21_V_per_m2": 0.4, "asymmetry": 0.0, "Vzz_axis": "along c", "isotope": "45Sc", "quadrupole_coupling_size_MHz": 2.1, "highest_NQR_line_MHz": 0.45}, "C": {"Vzz_1e21_V_per_m2": 0.27, "asymmetry": 0.0}, "Se": {"Vzz_1e21_V_per_m2": 5.5, "asymmetry": 0.0}}}, "ground_state": {"method": "r²SCAN", "program": "dft", "energy_above_hull_meV_per_atom": 0, "magnetic_order": "none"}, "notes_on_the_results": {"notes": ["At C and Se, a coarser mesh of k-points may change the gradient by up to a quarter, or by 0.04 × 10²¹ V/m² where it is small."]}, "run_times": {"this_property": ["r²SCAN single point with electric field gradients (8 atoms, 3,703 k-points): 11 s on 16 vCPUs (AMD EPYC).", "r²SCAN single point with electric field gradients (8 atoms, 1,944 k-points): 19 s on 4 vCPUs (AMD EPYC).", "Together these used 4.2 vCPU-minutes."]}}